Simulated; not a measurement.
{"formula": "C20H44N4NiO4P2S4", "space_group": "P-1", "property": "orbital make-up of the electronic states", "method": {"name": "r²SCAN+rVV10, with Löwdin's projections of the states", "program": "our DFT code", "known_error": "In our tests on 61 crystals, our DFT code and VASP agreed within 0.05 eV on a centre and 1 point on a share nine times in ten, but another choice of orbitals often changes a share by 10 to 60% of itself, and typically moves a centre by 0.1 eV, or by 0.3 for an early metal's d and 0.7 for a metal's p."}, "notes": ["Our DFT code projects the states on free atoms' orbitals, made orthogonal by Löwdin's method, and our own script averages over energy, so counts and shares are approximate.", "A shell's centre is the mean energy of the middle 80% of its filled states, over all its element's atoms, and its marks are the means around their 10% and 90% points. Its count includes its share of the bonds, so a formally empty shell has one too.", "Energies are from the valence-band top, and states are counted down to −12 eV. A shell may have gaps between its marks, so its centre is a mean and needn't be a level. Weight in a distant band can pull a mark far out, and the centre too.", "The shares of the highest filled and the lowest empty state are means over any states that are degenerate with them. Those within 0.3 eV can differ, since a flatter band nearby can outweigh that state.", "The rest of the states lies in shells that aren't named, such as most elements' outer s, or in no orbital, as between the atoms. Most metals' empty p shells aren't projected on, so their neighbours' counts and shares take in part of that weight."], "caution": "Some of these results are doubtful; see the notes after them.", "structure": {"cell": {"a": 8.687, "b": 9.733, "c": 10.419, "alpha": 102.92, "beta": 107.66, "gamma": 102.82}, "sites": [["N", "2i", 0.2023, 0.007, 0.1425], ["N", "2i", 0.2526, 0.8008, 0.2166], ["H", "2i", 0.0161, 0.8801, 0.5382], ["H", "2i", 0.0372, 0.3614, 0.7732], ["H", "2i", 0.0245, 0.0193, 0.3182], ["H", "2i", 0.0464, 0.825, 0.6926], ["H", "2i", 0.0326, 0.4855, 0.2523], ["H", "2i", 0.1338, 0.6617, 0.385], ["H", "2i", 0.1385, 0.5837, 0.0855], ["H", "2i", 0.1423, 0.4316, 0.4773], ["H", "2i", 0.2005, 0.3721, 0.6286], ["H", "2i", 0.2638, 0.6937, 0.9416], ["H", "2i", 0.2638, 0.6386, 0.768], ["H", "2i", 0.2994, 0.1827, 0.5066], ["H", "2i", 0.2692, 0.0747, 0.899], ["H", "2i", 0.3231, 0.4795, 0.2439], ["H", "2i", 0.3602, 0.87, 0.2995], ["H", "2i", 0.3596, 0.4601, 0.5741], ["H", "2i", 0.3722, 0.5663, 0.8976], ["H", "2i", 0.3437, 0.2609, 0.9037], ["H", "2i", 0.4206, 0.6565, 0.3731], ["H", "2i", 0.4477, 0.6249, 0.2075], ["H", "2i", 0.4485, 0.1323, 0.8536], ["H", "2i", 0.465, 0.8888, 0.9011], ["Ni", "1a", 0, 0, 0], ["C", "2i", 0.0337, 0.13, 0.3786], ["C", "2i", 0.0742, 0.605, 0.2708], ["C", "2i", 0.1643, 0.8625, 0.1328], ["C", "2i", 0.2006, 0.6417, 0.1997], ["C", "2i", 0.2152, 0.2331, 0.4452], ["C", "2i", 0.231, 0.3837, 0.5367], ["C", "2i", 0.3401, 0.6648, 0.88], ["C", "2i", 0.358, 0.5981, 0.2593], ["C", "2i", 0.3833, 0.1663, 0.9239], ["C", "2i", 0.5004, 0.2075, 0.0767], ["P", "2i", 0.3591, 0.1544, 0.2586], ["O", "2i", 0.2769, 0.2603, 0.3343], ["O", "2i", 0.4091, 0.2533, 0.1676], ["S", "2i", 0.025, 0.2324, 0.0086], ["S", "2i", 0.4539, 0.8894, 0.6167]], "relaxed_in": "r²SCAN+rVV10", "starting_structure": "a measured one from the Crystallography Open Database"}, "values": {"filled_shells": {"N 2p": {"electrons_per_atom": 3.8, "centre_eV": -6.01, "lower_mark_eV": -10.8, "upper_mark_eV": -2.0}, "H 1s": {"electrons_per_atom": 0.6, "centre_eV": -5.71, "lower_mark_eV": -9.8, "upper_mark_eV": -3.8}, "Ni 3d": {"electrons_per_atom": 8.7, "centre_eV": -0.93, "lower_mark_eV": -3.6, "upper_mark_eV": 0.0}, "C 2p": {"electrons_per_atom": 2.9, "centre_eV": -5.75, "lower_mark_eV": -8.8, "upper_mark_eV": -3.8}, "P 3p": {"electrons_per_atom": 1.3, "centre_eV": -6.94, "lower_mark_eV": -10.5, "upper_mark_eV": -2.5}, "O 2p": {"electrons_per_atom": 4.4, "centre_eV": -5.45, "lower_mark_eV": -9.6, "upper_mark_eV": -2.9}, "S 3p": {"electrons_per_atom": 4.5, "centre_eV": -2.64, "lower_mark_eV": -5.9, "upper_mark_eV": -1.4}}, "shares_within_0.3_eV_of_the_valence_band_top_percent": {"Ni 3d": 79, "S 3p": 8, "N 2p": 6, "C 2p": 2, "the rest": 4}, "shares_within_0.3_eV_of_the_conduction_band_bottom_percent": {"Ni 3d": 50, "S 3p": 28, "N 2p": 9, "P 3p": 1, "C 2p": 1, "H 1s": 1, "the rest": 10}, "shares_of_the_highest_filled_state_percent": {"Ni 3d": 71, "S 3p": 20, "N 2p": 5, "C 2p": 1, "O 2p": 1, "the rest": 1}, "shares_of_the_lowest_empty_state_percent": {"Ni 3d": 49, "S 3p": 27, "N 2p": 9, "C 2p": 2, "P 3p": 1, "H 1s": 1, "the rest": 11}}, "ground_state": {"method": "r²SCAN+rVV10", "program": "our DFT code", "energy_above_hull_meV_per_atom": 119, "magnetic_order": "none"}, "notes_on_the_results": {"notes": ["What a shell has below the lowest energy that is counted, as in the 2s bands of N, O and F, is left out, so its count can be short. That limit may run through a band here, so the marks and centres of N 2p and P 3p may depend on it.", "The remaining notes are on the crystal's structure and ground state.", "Its volume ends 6% smaller than in the measured structure from which it began. The calculation leaves out thermal and zero-point expansion.", "In our tests on crystals of molecules, so narrow a gap in r²SCAN+rVV10 was typically 40 to 50% narrower than HSE06's."]}, "run_times": {"this_property": ["Our DFT code, r²SCAN+rVV10 single point with density of states (79 atoms, 36 k-points, 252-point k-mesh for the density of states): 2.5 min on 16 vCPUs (AMD EPYC)."]}}